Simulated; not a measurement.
{"fragment": "F", "formula": "F", "covered_by": "F*, 16 in the cell, or 10.1 a nm²", "face": "MnP-type RhSi(011)", "about": "Part of a network of reactions for the thermal atomic layer deposition of RhSi on itself. The slab was cut from the crystal at rev-vdW-DF2's lattice (a = 5.570, b = 3.107, c = 6.393 Å), and is 7.0 Å thick, with its lowest 50% of atoms held and Si outermost. In rev-vdW-DF2 it had the lowest surface energy of 38 endings of 9 low-index faces that aren't polar, each in its smallest cell, at chemical potentials midway between those of the film's equilibria with its two neighbouring solids. In rev-vdW-DF2's tests of this slab with Cl, CO and an adatom, a finer k-mesh than the energies' moved an energy of adsorption by up to 0.02 eV (1.2%), and more held layers by 0.05 eV (3.8%), where the percentages are of those energies' mean size. The film is taken to be this form of the crystal, though it may grow in another, or be amorphous.", "method": "Plane-wave PAW DFT in our DFT code. rev-vdW-DF2 made the structures and vibrations, from starts that learned potentials proposed, and r²SCAN+rVV10, optB88-vdW and RPBE are single points on those structures. optB88-vdW is close kin to rev-vdW-DF2, so their agreement shows little. RPBE has no dispersion, so it binds large fragments too weakly, to the slab and to each other. A star marks what is adsorbed. Energies are electronic, with no zero-point energy unless they say so. PET-MAD ran with D3 dispersion. The slab is Rh48Si48, with its lowest 48 atoms held, in a cell of 1.58 nm² by 22.5 Å, with a dipole correction. Its k-mesh is 2×2 shifted for structures and 2×2 shifted for energies, which are extrapolated from a Gaussian smearing of 0.2 eV. Each energy had a search for lower electronic states. rev-vdW-DF2's also tested for a magnet, and the other methods have spin only where it found one. In a bond or a structure the slab's atoms are marked (s) and the layer's (l), and z is from the slab's highest atom under the layer alone. Atoms count as bonded within 1.22 times the sum of their covalent radii plus 0.1 Å, and hollows of different stacking aren't told apart. Wavenumbers are with the slab held still, so by the reduced mass the stretch of a bond to one of its atoms is too low, by up to about half where that atom is much the lighter. The layer is held still too, so the stretch of a heavy atom's bond to one of its light atoms can be several times too low. The layer's copies are spectators, and whatever the equation names is added to them. Every structure has that same count, which stay whole on the slab but are arranged anew, and its energy is taken against the layer alone, as its own search arranged it, which needn't be the lowest way. What is added can squeeze the spectators into the rest of a small cell, which can cost more than on a wide face at this coverage. Only a metal atom that is added, bare or in a complex, may bond to spectators, and not if one of its ligands is their like. Any other bond to one counts as another species, and so as another step. Whether such a layer would form, or last at a process's temperature, isn't tested here.", "the_layer_alone_in_rev-vdW-DF2": {"copies_by_their_bonds": {"F to 1 Si": 13, "F to 1 Rh and 1 Si": 3}, "it_rebuilds_the_face": "It moves atoms of the slab by up to about 1.8 Å."}, "known_errors": ["Against 9 binding energies of H, O and small molecules on Ru, Rh and Ir, derived from measurements, the mean absolute error was 0.33 eV (29% of the mean size) in rev-vdW-DF2, 0.49 (43%) in r²SCAN+rVV10, 0.33 (29%) in optB88-vdW and 0.29 (25%) in RPBE. In rev-vdW-DF2, all of them were too strong. RPBE's error is mostly that of NH₃ and two alkanes, which it binds too weakly or not at all. In rev-vdW-DF2, 7 differences between them of over 0.2 eV (0.61 on average) were 25% off, and 100% had the right sign. So rev-vdW-DF2 missed our pass mark (0.2 eV and 25%, with differences under 50% off and 85% right in sign). Trends between faces are barely tested. No measured case had a halogen, a precursor or a large ligand, or was on Mo or a compound.", "That check is of clean faces. Among spectators only two values were checked, water's binding among O on Ru and CO's barrier to burning among O on Rh (with 0.44 of a layer, against the measured 0.5), and the mean absolute error was 0.18 eV (20% of the mean size) in rev-vdW-DF2, 0.33 (37%) in r²SCAN+rVV10, 0.18 (21%) in optB88-vdW and 0.27 (30%) in RPBE. These are too few for a pass.", "A lower arrangement may exist. A fragment that is no step's reactant has seldom had such a start.", "Of 161 random states and tops on covered faces, a search twice as long from another seed found one lower by over 0.1 eV for 29 (18%), by 1.12 eV at most, and only a higher one for 25. It found one for 1 of the 2 that had none.", "In 14 random cases with no spin in the narrower cells, VASP's r²SCAN+rVV10 gave the saddles' heights over their two ends within 0.008 eV of this program's on average (1.0% of their mean size), and 0.04 eV at worst."], "search": "The learned potential PET-MAD relaxed 116 starts, and then 64 changes to the lowest. Some were set aside, as one of the slab's atoms left its site (14 starts). Another learned potential relaxed the lowest again. DFT relaxed 5 of the proposed structures.", "reaction": "F(g) → F*", "its_energy_eV": {"covered": {"r²SCAN+rVV10": -4.82, "optB88-vdW": -5.08, "RPBE": -4.6, "signs": "agree"}, "clean": {"rev-vdW-DF2": -5.49, "r²SCAN+rVV10": -5.41, "optB88-vdW": -5.49, "RPBE": -5.09}}, "rise_from_the_clean_face_eV": {"rev-vdW-DF2": 0.56, "r²SCAN+rVV10": 0.59, "optB88-vdW": 0.41, "RPBE": 0.48, "range": "0.18 eV, 35% of their mean size (0.18 eV without RPBE)", "signs": "agree"}, "in_rev-vdW-DF2": {"bonded": "F to 1 Si", "bonded_on_the_clean_face": "F to 1 Si", "bonds_to_the_slab_Å": {"F1–Si(s)": [1.64]}, "bader_charge_e": -0.85, "work_function_eV": {"the_layer_alone": 6.81, "with_it": 6.91}, "to_the_nearest_spectators_Å": ["F1–F(l) 2.50", "F1–F(l) 2.55", "F1–F(l) 3.15"], "structure_Å": "F1 0.00 0.00 0.11; Si(s) 0.73 1.46 -0.03; F(l) -0.52 2.43 0.42; F(l) 1.75 1.51 1.18; F(l) 1.29 -2.67 1.19"}, "notes_on_the_results": {"doubts": ["F*, with the layer, moves an atom of the slab by about 2.3 Å, so it doesn't simply lie on the face as that was cut."]}, "run_times": ["a search for a fragment's layers with the learned potential PET-MAD (128 atoms): 7,575 s on 16 vCPUs (AMD EPYC).", "anneals by molecular dynamics, and relaxations with a learned potential, and not DFT (112 atoms): 118 s on one shared H100.", "relaxations with a learned potential, and not DFT, 2 runs (112 to 113 atoms): 2 to 3 s each on one shared H100.", "rev-vdW-DF2 relaxation of a slab in our DFT code, 10 runs (112 to 113 atoms): 115 to 319 s each on 16 vCPUs (AMD EPYC, Intel Xeon).", "rev-vdW-DF2 single point on a slab in our DFT code, with a search for lower electronic states, 3 runs (112 to 113 atoms): 31 to 1,067 s each on 16 vCPUs (AMD EPYC, Intel Xeon).", "a search for a fragment's poses with the learned potential PET-MAD (97 atoms): 79 s on 16 vCPUs (AMD EPYC).", "a search for a fragment's poses among spectators with the learned potential PET-MAD (113 atoms): 823 s on 16 vCPUs (AMD EPYC).", "r²SCAN+rVV10 single point on a slab in our DFT code, with a search for lower electronic states, 2 runs (112 to 113 atoms): 222 to 248 s each on 16 vCPUs (AMD EPYC).", "optB88-vdW single point on a slab in our DFT code, with a search for lower electronic states, 2 runs (112 to 113 atoms): 40 to 50 s each on 16 vCPUs (AMD EPYC).", "RPBE single point on a slab in our DFT code, with a search for lower electronic states, 2 runs (112 to 113 atoms): 35 to 87 s each on 16 vCPUs (AMD EPYC, Intel Xeon).", "rev-vdW-DF2 force constants of an adsorbate by finite differences in our DFT code (113 atoms): 505 s on 16 vCPUs (Intel Xeon)."]}